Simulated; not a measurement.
{"formula": "Sr2NiMoO6", "space_group": "I4/m", "property": "band gap and magnetic moments under pressure", "method": {"name": "r²SCAN+U (U = 2.4 eV on Ni and 2.7 eV on Mo), from cells of slightly less and more volume with the shape and atoms relaxed, at 0 K", "program": "dft", "known_error": "In our tests of r²SCAN on nine mostly stiff crystals without moments, the gap's dE/d ln V was on average 1.0 eV from the measured one and its dE/dP 7 meV per GPa, though a soft crystal's error per GPa can be many times that, and those tests say nothing of a magnet's slopes."}, "notes": ["The remaining notes are on the crystal's structure and ground state.", "In our tests on oxides of divalent Mn or Ni, the gap in r²SCAN with a U was mostly too narrow, by up to 1.8 eV.", "r²SCAN+U can choose the wrong magnetic order, or give one to a crystal that really has none."], "values": {"gap_slope_with_pressure_meV_per_GPa": null, "gap_slope_with_log_volume_eV": null, "least_direct_gap_slope_with_log_volume_eV": null, "log_moment_slope_with_log_volume": null, "hydrostatic_bulk_modulus_GPa": null}, "structure": {"cell": {"a": 5.541, "c": 7.947}, "sites": [["Sr", "4d", 0, 0.5, 0.25], ["Ni", "2a", 0, 0, 0], ["Mo", "2b", 0, 0, 0.5], ["O", "4e", 0, 0, 0.2589], ["O", "8h", 0.2229, 0.2948, 0]], "relaxed_in": "r²SCAN+U (U = 2.4 eV on Ni and 2.7 eV on Mo)", "starting_structure": "a measured one from the Crystallography Open Database"}, "ground_state": {"method": "r²SCAN+U", "program": "dft", "energy_above_hull_meV_per_atom": 0, "band_gap_eV": 2.58, "magnetic_order": "antiferromagnetic"}, "notes_on_the_results": {"notes": ["Under pressure the cell's shape doesn't follow smoothly, so the numbers that follow may be far off, and don't count as results. With 2% less and more volume (steps of 0.02 in ln V), and the shape and atoms relaxed, in the same magnetic order, the pressure changes by +3.23 and −2.94 GPa, which is a bulk modulus of 154 GPa. Each 1% of volume changes a by 0.34% and c by 0.31%. The r²SCAN+U gap changes by −46 meV when squeezed and by +43 meV when stretched, so dE/d ln V is 2.25 eV and dE/dP is −14.6 meV per GPa. The gap stays direct, so the least direct gap has nearly the same slope. The integral of the spin density's size, which is 0.20 μB per atom, changes by +0.02% when squeezed and by −0.02% when stretched, so d ln m/d ln V is −0.01."]}, "run_times": {"this_property": ["r²SCAN+U relaxation in a fixed cell, 11 runs (20 atoms, 168 k-points, spin-polarised): from 55 s (4 steps) to 2.5 min (9 steps) on 16 vCPUs (AMD EPYC), summing to 17 min.", "r²SCAN+U single point with band energies, 3 runs (20 atoms, 168 k-points, spin-polarised): from 29 s (bands at 53 k-points) to 30 s (bands at 95 k-points) on 16 vCPUs (AMD EPYC), summing to 89 s.", "Together these used 4.8 vCPU-hours."]}}